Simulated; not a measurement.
{"material": "amorphous Al₀.₇Ga₀.₃O₁.₂₉N₀.₁₄ on 4H-SiC", "family": "amorphous insulators on GaN and silicon carbide", "design": {"channel": "4H-SiC", "host": "Al", "guest": "Ga", "share": 0.3, "nitrogen": 0.1}, "what": "one cell of amorphous Al₀.₇Ga₀.₃O₁.₂₉N₀.₁₄", "formula": "Al36Ga15N7O66", "method": "Quenched from the melt with the learned potential PET-MAD, which also gave the vibrations, and relaxed with its cell in r²SCAN (our DFT code). The gap with vibrations is from one snapshot, so its difference from the gap at rest is noisy. A gap is at Γ. It passes over one filled level for every 20 anions, and up to as many empty ones that are spread over fewer than ten atoms. The optical permittivity is from r²SCAN in VASP.", "check_against_measurements": {"summary": "Barriers for holes were compared with 18 photoemission values from three groups, mostly of simple oxides on GaN. A change of insulator within one group's values was 0.63 eV off, against 1.03 eV for predicting no change, but among the metal oxides alone it was hardly better than predicting no change. Barriers for electrons failed the same check (1.6 eV off, no better than no change), and oxynitrides, the interface's own dipole and the other properties are unchecked.", "properties": {"barrier for holes": {"bar": "missed, with an error in a change of 0.63 eV, where 0.5 was allowed and predicting no change gives 1.03", "least_change_taken_as_resolved": "0.65 eV"}}, "failed": {"barrier for electrons": "an error in a change of 1.63 eV, against a bar of 0.50 and 1.60 for predicting no change"}}, "known_limit": "Against 12 measured cases on GaN and SiC, ten of this method's conduction edges were within about 0.8 eV, as often high as low. MgO's was about 3 eV too low, and that of an oxide of Al and Ti 1.5 eV too high. So a change in the barrier for electrons between insulators was no better than predicting none.", "caveats": ["By our own rule, a cell is partly crystallised if its cations' strongest Bragg peak is over half a perfect crystal's. Glassy ones have 0.15 to 0.4 of it, and some lie between.", "The hybrid's gaps of these glasses can miss those of real films by about 2 eV either way. Silica's is 9.9 eV against a measured 8.9 (Afanas'ev and Stesmans, 2000), and MgO's barriers on GaN are 2.3 eV for holes and 0.1 for electrons, against a measured 1.2 and 2.8 (Supardan and colleagues, 2019)."], "quench_ps": 14.1, "partly_crystallised": false, "gap_ev": {"r2scan": 3.201, "hse06": 4.16, "dielectric_dependent_pbe0": 5.659, "dielectric_dependent_pbe0_with_vibrations": 5.394}, "cations": {"Al": {"anions_around": 4.444, "median_bond_angstrom": 1.804}, "Ga": {"anions_around": 4.333, "median_bond_angstrom": 1.908}}, "largest_force_left_ev_angstrom": 0.028, "structure_from_learned_potential": {"lattice_angstrom": [[11.42, 0.0, 0.0], [0.0, 11.42, 0.0], [0.0, 0.0, 11.42]], "sites_fractional": [["Al", 0.8846, 0.5461, 0.0356], ["O", 0.4131, 0.4225, 0.5707], ["O", 0.7222, 0.1961, 0.3452], ["O", 0.1848, 0.9713, 0.7591], ["Al", 0.9164, 0.0684, 0.027], ["Al", 0.5008, 0.0328, 0.701], ["O", 0.0987, 0.8298, 0.9139], ["Ga", 0.1711, 0.1273, 0.1872], ["Al", 0.1305, 0.2739, 0.4425], ["Al", 0.8932, 0.7139, 0.4082], ["Ga", 0.808, 0.7992, 0.9369], ["O", 0.5413, 0.2195, 0.1971], ["O", 0.4033, 0.5811, 0.3802], ["O", 0.5262, 0.2367, 0.4692], ["O", 0.2622, 0.2487, 0.515], ["Al", 0.8739, 0.213, 0.4027], ["Al", 0.6567, 0.1589, 0.4977], ["O", 0.1754, 0.2885, 0.1548], ["Al", 0.2549, 0.3874, 0.2363], ["Al", 0.2239, 0.7805, 0.9905], ["N", 0.0169, 0.4695, 0.0879], ["Ga", 0.5772, 0.6727, 0.8763], ["O", 0.9911, 0.0585, 0.8755], ["O", 0.6296, 0.1117, 0.6771], ["O", 0.7726, 0.5741, 0.1434], ["O", 0.9057, 0.274, 0.2556], ["O", 0.2154, 0.1465, 0.9195], ["Ga", 0.3891, 0.5274, 0.0218], ["O", 0.6229, 0.5397, 0.5363], ["O", 0.5941, 0.6812, 0.2365], ["Ga", 0.154, 0.5041, 0.0142], ["O", 0.9045, 0.9111, 0.0337], ["O", 0.5588, 0.8254, 0.8385], ["Al", 0.5256, 0.3067, 0.3299], ["O", 0.8272, 0.4553, 0.6359], ["O", 0.3222, 0.8875, 0.9524], ["O", 0.8719, 0.8636, 0.7979], ["N", 0.3893, 0.9845, 0.4019], ["O", 0.4837, 0.6705, 0.0151], ["Al", 0.4195, 0.2753, 0.6211], ["Al", 0.8901, 0.8013, 0.6507], ["O", 0.3329, 0.3051, 0.7562], ["O", 0.6647, 0.2683, 0.9093], ["Ga", 0.7015, 0.9573, 0.1349], ["Al", 0.3151, 0.6424, 0.2724], ["Al", 0.0282, 0.9192, 0.8092], ["Ga", 0.307, 0.0891, 0.4976], ["Al", 0.882, 0.3121, 0.6268], ["Al", 0.0836, 0.772, 0.2631], ["Ga", 0.4497, 0.0943, 0.135], ["O", 0.9135, 0.058, 0.3971], ["O", 0.6649, 0.0038, 0.4653], ["O", 0.434, 0.0356, 0.84], ["O", 0.7184, 0.3418, 0.1139], ["O", 0.9681, 0.5908, 0.4641], ["Al", 0.7635, 0.2171, 0.1984], ["O", 0.0424, 0.8308, 0.6744], ["O", 0.9338, 0.7391, 0.2594], ["Al", 0.0095, 0.8047, 0.0357], ["Al", 0.7774, 0.5669, 0.5372], ["O", 0.2505, 0.6335, 0.9837], ["O", 0.7088, 0.7992, 0.0752], ["O", 0.6042, 0.5403, 0.7819], ["O", 0.491, 0.9023, 0.6256], ["Al", 0.5302, 0.4894, 0.6524], ["Al", 0.6631, 0.2403, 0.7544], ["O", 0.1671, 0.6576, 0.3243], ["Al", 0.1061, 0.5501, 0.4224], ["Al", 0.0656, 0.1939, 0.8806], ["N", 0.2801, 0.4151, 0.949], ["O", 0.1261, 0.1473, 0.351], ["O", 0.0317, 0.1127, 0.1187], ["O", 0.2994, 0.5217, 0.1727], ["Ga", 0.308, 0.9265, 0.2752], ["O", 0.3982, 0.1189, 0.6282], ["Ga", 0.5737, 0.6095, 0.3909], ["O", 0.989, 0.287, 0.5044], ["Al", 0.5795, 0.2913, 0.0424], ["Al", 0.4404, 0.761, 0.5997], ["N", 0.5316, 0.9425, 0.103], ["Ga", 0.7735, 0.553, 0.7765], ["Ga", 0.3343, 0.2619, 0.917], ["O", 0.7433, 0.8767, 0.279], ["O", 0.1541, 0.4108, 0.3595], ["Al", 0.7523, 0.7213, 0.2143], ["O", 0.5987, 0.4461, 0.3068], ["Al", 0.2688, 0.6155, 0.6486], ["Al", 0.3373, 0.4557, 0.4481], ["O", 0.1908, 0.5443, 0.7516], ["Al", 0.8166, 0.3133, 0.9113], ["N", 0.3, 0.041, 0.1607], ["Al", 0.2125, 0.4012, 0.7888], ["O", 0.4268, 0.6233, 0.6672], ["O", 0.8222, 0.2632, 0.7625], ["O", 0.3721, 0.3527, 0.3283], ["O", 0.5302, 0.4438, 0.0629], ["Al", 0.1763, 0.8873, 0.6304], ["O", 0.8364, 0.4659, 0.9059], ["O", 0.0859, 0.3123, 0.7885], ["Al", 0.5133, 0.7722, 0.1383], ["O", 0.7896, 0.225, 0.5404], ["O", 0.7363, 0.6669, 0.8895], ["O", 0.1328, 0.9049, 0.3192], ["O", 0.8098, 0.6678, 0.6557], ["Ga", 0.5261, 0.9208, 0.4595], ["O", 0.4548, 0.2036, 0.0015], ["O", 0.7569, 0.6402, 0.393], ["O", 0.9285, 0.6865, 0.9963], ["Al", 0.2799, 0.0137, 0.8679], ["O", 0.1622, 0.002, 0.5285], ["O", 0.5236, 0.7569, 0.4665], ["Al", 0.0637, 0.013, 0.4077], ["O", 0.3675, 0.7755, 0.2138], ["Ga", 0.0065, 0.308, 0.1308], ["O", 0.9413, 0.2476, 0.9792], ["N", 0.772, 0.0964, 0.0959], ["Al", 0.7999, 0.9449, 0.4089], ["O", 0.5607, 0.3325, 0.6892], ["Ga", 0.487, 0.9169, 0.9433], ["Al", 0.6517, 0.4782, 0.1652], ["O", 0.2784, 0.7718, 0.6103], ["O", 0.1338, 0.7858, 0.1213], ["N", 0.8837, 0.8435, 0.496], ["O", 0.2225, 0.5406, 0.5206]]}, "structure_after_r2scan": {"lattice_angstrom": [[11.164, 0.008, 0.234], [0.008, 11.378, -0.112], [0.234, -0.112, 11.614]], "sites_fractional": [["Al", 0.8845, 0.5429, 0.0303], ["O", 0.4083, 0.4251, 0.5753], ["O", 0.7071, 0.2117, 0.3473], ["O", 0.1906, 0.9654, 0.7563], ["Al", 0.9146, 0.0717, 0.0266], ["Al", 0.4978, 0.0318, 0.6978], ["O", 0.1003, 0.8294, 0.9151], ["Ga", 0.1707, 0.1278, 0.1876], ["Al", 0.131, 0.2757, 0.4392], ["Al", 0.8893, 0.7201, 0.4067], ["Ga", 0.8028, 0.7962, 0.9393], ["O", 0.5465, 0.2193, 0.1957], ["O", 0.3986, 0.5768, 0.3874], ["O", 0.5167, 0.2371, 0.4764], ["O", 0.2586, 0.2534, 0.5165], ["Al", 0.8665, 0.2186, 0.3977], ["Al", 0.6485, 0.1613, 0.5079], ["O", 0.1813, 0.289, 0.1581], ["Al", 0.2652, 0.3858, 0.2374], ["Al", 0.2261, 0.7803, 0.9897], ["N", 0.0134, 0.4629, 0.0844], ["Ga", 0.5783, 0.6763, 0.8712], ["O", 0.9925, 0.0539, 0.8763], ["O", 0.6273, 0.1152, 0.6733], ["O", 0.7771, 0.5725, 0.1443], ["O", 0.9, 0.2765, 0.2553], ["O", 0.2164, 0.1431, 0.9192], ["Ga", 0.3913, 0.5283, 0.0219], ["O", 0.6292, 0.5373, 0.5327], ["O", 0.5887, 0.6641, 0.2309], ["Ga", 0.1549, 0.5008, 0.016], ["O", 0.8975, 0.9121, 0.0348], ["O", 0.5846, 0.8339, 0.8472], ["Al", 0.5371, 0.2998, 0.335], ["O", 0.8307, 0.4571, 0.6361], ["O", 0.3274, 0.8854, 0.9468], ["O", 0.8689, 0.8611, 0.8022], ["N", 0.3873, 0.984, 0.402], ["O", 0.4844, 0.6733, 0.01], ["Al", 0.4215, 0.2757, 0.6197], ["Al", 0.8845, 0.806, 0.6516], ["O", 0.3403, 0.3014, 0.7591], ["O", 0.6637, 0.27, 0.9061], ["Ga", 0.7038, 0.9556, 0.1407], ["Al", 0.3217, 0.6407, 0.2773], ["Al", 0.0288, 0.913, 0.8105], ["Ga", 0.3053, 0.0929, 0.498], ["Al", 0.8801, 0.3121, 0.6214], ["Al", 0.087, 0.7723, 0.2613], ["Ga", 0.4524, 0.0947, 0.1348], ["O", 0.9084, 0.062, 0.3937], ["O", 0.6603, 0.0096, 0.465], ["O", 0.4387, 0.0379, 0.8397], ["O", 0.7197, 0.3458, 0.1108], ["O", 0.9545, 0.5899, 0.4626], ["Al", 0.7528, 0.223, 0.199], ["O", 0.04, 0.8312, 0.672], ["O", 0.934, 0.7411, 0.2604], ["Al", 0.0064, 0.8062, 0.0377], ["Al", 0.7871, 0.5673, 0.5353], ["O", 0.2499, 0.6325, 0.9898], ["O", 0.7033, 0.7917, 0.0855], ["O", 0.6029, 0.544, 0.7765], ["O", 0.4911, 0.8989, 0.6245], ["Al", 0.5315, 0.4918, 0.6494], ["Al", 0.6621, 0.2433, 0.7536], ["O", 0.1656, 0.6582, 0.3268], ["Al", 0.1016, 0.5511, 0.424], ["Al", 0.0673, 0.1906, 0.8782], ["N", 0.2848, 0.414, 0.9494], ["O", 0.1274, 0.147, 0.3511], ["O", 0.0313, 0.1199, 0.1164], ["O", 0.3061, 0.5215, 0.1761], ["Ga", 0.3111, 0.9259, 0.2749], ["O", 0.3939, 0.1167, 0.628], ["Ga", 0.5746, 0.6018, 0.391], ["O", 0.9859, 0.291, 0.499], ["Al", 0.5812, 0.2942, 0.0436], ["Al", 0.4386, 0.7591, 0.5925], ["N", 0.5334, 0.9431, 0.102], ["Ga", 0.7776, 0.5516, 0.7738], ["Ga", 0.338, 0.2588, 0.9169], ["O", 0.7377, 0.8751, 0.2836], ["O", 0.1575, 0.4124, 0.3604], ["Al", 0.7521, 0.7144, 0.2219], ["O", 0.6022, 0.4437, 0.3088], ["Al", 0.2656, 0.6132, 0.6477], ["Al", 0.3323, 0.448, 0.4527], ["O", 0.1952, 0.5437, 0.7579], ["Al", 0.82, 0.3119, 0.9048], ["N", 0.3006, 0.0372, 0.1621], ["Al", 0.2189, 0.4008, 0.7937], ["O", 0.4269, 0.6265, 0.6643], ["O", 0.8253, 0.2609, 0.7564], ["O", 0.3774, 0.3478, 0.3308], ["O", 0.5304, 0.4462, 0.0661], ["Al", 0.1764, 0.8892, 0.625], ["O", 0.8417, 0.4638, 0.8996], ["O", 0.0913, 0.3107, 0.7935], ["Al", 0.5249, 0.7687, 0.1328], ["O", 0.7843, 0.2287, 0.5373], ["O", 0.7382, 0.6589, 0.8941], ["O", 0.133, 0.9044, 0.3223], ["O", 0.8075, 0.6706, 0.6544], ["Ga", 0.524, 0.9189, 0.4559], ["O", 0.4542, 0.2055, 0.0074], ["O", 0.7529, 0.6468, 0.3851], ["O", 0.9297, 0.6853, 0.9972], ["Al", 0.2812, 0.0092, 0.8656], ["O", 0.1548, 0.0066, 0.5304], ["O", 0.5241, 0.7553, 0.4602], ["Al", 0.0609, 0.0149, 0.4099], ["O", 0.3729, 0.7741, 0.2176], ["Ga", 0.0064, 0.304, 0.1293], ["O", 0.9372, 0.2416, 0.9755], ["N", 0.7683, 0.098, 0.1015], ["Al", 0.797, 0.9467, 0.4097], ["O", 0.566, 0.3359, 0.6837], ["Ga", 0.4941, 0.9239, 0.9448], ["Al", 0.6475, 0.4852, 0.1671], ["O", 0.2749, 0.7685, 0.6019], ["O", 0.1326, 0.7938, 0.12], ["N", 0.8799, 0.8487, 0.4982], ["O", 0.2107, 0.5376, 0.5257]]}, "run_times": ["r²SCAN and HSE06 on the channel's crystal in our DFT code (8 atoms): 8 s on 16 vCPUs (Intel Xeon).", "melt, quench and vibrations of the glass with PET-MAD, 6 runs (124 atoms): 2,344 to 2,467 s each on 4 vCPUs (AMD EPYC).", "r²SCAN relaxation of the glass in our DFT code, 6 runs (124 atoms): 138 to 359 s each on 16 vCPUs (AMD EPYC).", "levels of the glass in our DFT code, once with HSE06 and twice with dielectric-dependent PBE0, 6 runs (124 atoms): 211 to 644 s each on 16 vCPUs (AMD EPYC, Intel Xeon).", "melt and quench of the insulator on the channel with PET-MAD, 10 runs (301 atoms): 764 to 3,378 s each on 16 vCPUs (AMD EPYC, Intel Xeon).", "r²SCAN relaxation of the stack in our DFT code, 10 runs (397 atoms): 157 to 573 s each on 16 vCPUs (AMD EPYC, Intel Xeon)."]}